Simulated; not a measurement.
{"formula": "Nb3AsN", "space_group": "Cmcm", "property": "electric field gradients and quadrupole couplings", "method": {"name": "r²SCAN", "program": "dft", "known_error": "In our tests on 74 crystals, 83 quadrupole couplings of various elements lay typically 10% from the measured ones, and within 25% four times in five, though small ones can be far off."}, "notes": ["The gradients are for atoms at rest. Vzz is the tensor's principal value of largest size. A coupling is the size of eQVzz/h, for the isotope's tabulated quadrupole moment Q (Stone, IAEA, INDC(NDS)-0833, 2021). A site's number counts its element's sites in the structure's order."], "caution": "Some of these results are doubtful; see the notes after them.", "values": {"sites": {"Nb1": {"Vzz_1e21_V_per_m2": -13.2, "asymmetry": 0.64, "isotope": "93Nb", "quadrupole_coupling_size_MHz": 102, "highest_NQR_line_MHz": 16.5}, "Nb2": {"Vzz_1e21_V_per_m2": -3.09, "asymmetry": 0.07, "isotope": "93Nb", "quadrupole_coupling_size_MHz": 23.9, "highest_NQR_line_MHz": 3.99}, "As": {"Vzz_1e21_V_per_m2": -3.86, "asymmetry": 0.51, "Vzz_axis": "along a", "isotope": "75As", "quadrupole_coupling_size_MHz": 29.0, "highest_NQR_line_MHz": 15.1}, "N": {"Vzz_1e21_V_per_m2": -1.92, "asymmetry": 0.04, "isotope": "14N", "quadrupole_coupling_size_MHz": 0.95, "highest_NQR_line_MHz": 0.722}}}, "structure": {"cell": {"a": 3.364, "b": 10.716, "c": 8.077}, "sites": [["Nb", "4c", 0, 0.054, 0.25], ["Nb", "8f", 0, 0.3704, 0.0501], ["As", "4c", 0, 0.746, 0.25], ["N", "4a", 0, 0, 0]], "relaxed_in": "r²SCAN", "starting_structure": "a calculated one from the Open Quantum Materials Database"}, "ground_state": {"method": "r²SCAN", "program": "dft", "energy_above_hull_meV_per_atom": 90, "magnetic_order": "none"}, "notes_on_the_results": {"notes": ["By Löwdin's projections, As's p orbital along the axis of Vzz holds 1.24 electrons, and the two across it 1.22 each on average. These counts move charge from anions to cations, so they compare only between sites with like neighbours, and to about 0.03 electron. In our tests an imbalance of under 0.2 electron followed the gradient poorly.", "At Nb1, Nb2 and N, a coarser mesh of k-points may change the gradient by up to a quarter, or by 0.04 × 10²¹ V/m² where it is small."]}, "run_times": {"this_property": ["r²SCAN single point with electric field gradients, 2 runs (10 atoms): 14 s (1,280 k-points) and 15 s (2,688 k-points) on 16 vCPUs.", "r²SCAN single point (10 atoms, 600 k-points): 24 s on 4 vCPUs (Intel Xeon).", "Together these used 9.3 vCPU-minutes."]}}